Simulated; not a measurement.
{"material": "amorphous W₆₈Mo₃₂", "family": "amorphous metals", "design": {"base": "W", "second": "Mo", "second_percent": 32, "third": null, "third_percent": 0, "fourth": null, "fourth_percent": 0}, "nominal_atomic_percent": {"Mo": 32.0, "W": 68.0}, "method": "One cell of this glass, which learned potentials quenched from the melt and DFT then relaxed. One cell's values scatter about the glass's. So fast a quench leaves more disorder than a real glass has, and the composition may really crystallise or unmix. VASP then calculated the cells in r²SCAN at one k-point, without spin. A cell counts as relaxed if no force is over 0.15 eV/Å. For the moduli, our DFT code relaxed the atoms of this cell further, to a tolerance of 0.01 eV/Å, in r²SCAN at one k-point, at VASP's volume and with spin treated as in VASP. No atom moved by more than 0.02 Å. Our DFT code then relaxed the atoms again under each of six strains, at ±1%. A cell gives no moduli if an atom then moves by over 0.15 Å. One k-point is coarse for a metal, so a finer mesh could move the moduli either way. The moduli are Voigt's averages, an upper bound. Neighbours are counted within the mean of their solid-angle shells, and their means are over the atoms. The mean bond length averages each kind of bond's median. The formation energy is from the elements' crystals and molecules, whose runs had their own cutoff and k-meshes, with no correction.", "check_against_measurements": {"summary": "Against measurements on amorphous metals, this method's mean error, and its root-mean-square error in a change, were: density 3% high and 9% (31 cases); Young's modulus 9% low and 17% (58 cases, and 2 with no value). Over amorphous materials of all sorts, they were 1% high and 2% for 50 bond lengths, and 1% high and 13% for 53 coordination numbers. No formation energy or thermal conductivity was compared. Magnetisations were compared almost only for alloys rich in Fe, Co and Ni. The spins start parallel, so a dilute alloy can keep a moment here and really be no ferromagnet, as Co₄₅Y₅₅ did, with 0.12 T. Moduli for which DFT relaxed the atoms under strain, as here, weren't compared with measurements. In those that were, a learned potential proposed how the atoms shift, which relaxes them less fully, and so gives stiffer values. So this record's method is probably further below measured moduli, on average, than that comparison shows.", "properties": {"density": {"bar": "missed, with an error in a change of 9%, against a bar of 5.5% and 80% for predicting no change", "least_change_taken_as_resolved": "10%"}, "Young's modulus": {"bar": "unchecked", "least_change_taken_as_resolved": "22%"}}}, "atoms_in_the_cell": {"Mo": 32, "W": 68}, "density_g_per_cm3": 15.775, "youngs_modulus_gpa": 179.591, "mean_coordination": 12.86, "mean_bond_length_angstrom": 2.901, "formation_energy_ev_per_atom": 0.41, "bulk_modulus_gpa": 268.116, "shear_modulus_gpa": 64.677, "failures": [], "structure_from_the_learned_potential": {"cubic_cell_side_angstrom": 11.786, "positions_angstrom": {"Mo": [[9.451, 1.631, 1.092], [9.413, 6.41, 0.167], [11.089, 9.432, 9.325], [2.674, 6.419, 8.262], [10.727, 6.621, 9.812], [5.561, 10.572, 7.395], [5.631, 3.3, 6.878], [3.276, 5.801, 11.035], [3.092, 5.09, 1.781], [0.212, 7.117, 7.678], [6.9, 9.647, 2.814], [10.892, 4.296, 4.414], [11.042, 11.028, 0.198], [6.769, 3.833, 9.534], [7.531, 1.87, 10.852], [1.037, 3.773, 2.622], [3.268, 11.473, 8.725], [1.26, 9.791, 7.743], [9.005, 9.081, 10.629], [1.536, 5.192, 5.465], [4.03, 1.355, 6.25], [7.544, 10.002, 5.376], [1.056, 6.454, 3.192], [2.224, 3.633, 7.173], [6.261, 7.364, 4.165], [3.945, 9.882, 1.339], [0.676, 1.234, 1.987], [8.631, 1.943, 8.041], [10.715, 9.432, 6.058], [1.806, 8.042, 5.743], [5.686, 2.162, 4.027], [0.033, 2.232, 11.349]], "W": [[2.373, 2.029, 9.434], [10.488, 1.857, 3.601], [3.957, 8.692, 8.12], [0.664, 0.042, 9.715], [9.292, 7.663, 7.503], [3.623, 6.526, 3.893], [1.968, 9.861, 10.878], [2.781, 9.183, 3.589], [1.357, 7.5, 10.155], [5.689, 4.764, 2.347], [8.262, 3.784, 3.099], [10.885, 11.708, 7.58], [10.408, 4.774, 7.403], [4.745, 10.629, 10.568], [11.674, 8.767, 3.377], [4.685, 8.769, 5.442], [4.734, 1.543, 11.06], [6.628, 9.183, 0.246], [3.045, 0.221, 3.222], [6.62, 8.636, 9.317], [8.584, 10.322, 7.888], [7.793, 0.714, 3.48], [8.12, 11.343, 0.737], [7.187, 11.276, 9.896], [9.383, 0.191, 5.574], [1.488, 0.89, 7.104], [6.772, 7.669, 6.847], [9.248, 8.875, 1.581], [10.499, 3.876, 1.405], [6.193, 4.878, 4.88], [2.42, 3.354, 11.673], [6.638, 2.228, 1.488], [7.636, 6.733, 2.135], [5.419, 0.058, 1.545], [4.369, 6.01, 6.459], [0.488, 11.265, 4.805], [5.407, 6.145, 8.93], [5.609, 1.324, 8.651], [3.768, 2.454, 2.016], [8.982, 8.252, 4.237], [0.478, 5.476, 0.269], [2.974, 10.718, 5.961], [5.235, 11.224, 4.392], [5.192, 4.062, 11.661], [0.982, 4.618, 9.524], [9.722, 3.792, 10.242], [2.255, 7.743, 1.193], [7.985, 4.298, 0.429], [9.737, 0.463, 10.094], [6.853, 0.776, 6.321], [1.617, 2.052, 4.627], [8.401, 2.929, 5.532], [7.778, 4.851, 7.377], [4.909, 7.435, 1.715], [10.274, 6.276, 2.639], [11.068, 6.796, 5.31], [3.66, 3.796, 4.526], [11.514, 8.223, 0.4], [10.03, 10.985, 3.001], [8.213, 6.226, 9.556], [1.126, 10.391, 1.832], [2.494, 0.376, 0.194], [4.159, 8.106, 10.766], [11.458, 2.454, 8.685], [8.636, 5.786, 5.094], [3.996, 3.932, 9.079], [6.346, 6.474, 11.465], [11.088, 2.277, 6.135]]}}, "structure_relaxed_by_dft": {"cubic_cell_side_angstrom": 11.791, "positions_angstrom": {"Mo": [[9.452, 1.722, 1.064], [9.481, 6.424, 0.157], [11.107, 9.412, 9.375], [2.679, 6.421, 8.273], [10.704, 6.626, 9.826], [5.583, 10.587, 7.395], [5.627, 3.303, 6.885], [3.303, 5.8, 11.033], [3.098, 5.059, 1.747], [0.226, 7.06, 7.736], [6.949, 9.714, 2.818], [10.881, 4.315, 4.418], [11.105, 11.059, 0.166], [6.739, 3.849, 9.529], [7.546, 1.904, 10.841], [1.133, 3.743, 2.703], [3.228, 11.415, 8.675], [1.251, 9.764, 7.703], [8.99, 9.085, 10.634], [1.523, 5.119, 5.467], [4.068, 1.313, 6.229], [7.495, 9.98, 5.485], [1.019, 6.4, 3.169], [2.326, 3.598, 7.154], [6.233, 7.337, 4.183], [3.933, 9.902, 1.356], [0.666, 1.238, 1.984], [8.597, 2.004, 8.034], [10.79, 9.34, 6.203], [1.781, 7.98, 5.736], [5.705, 2.16, 4.011], [0.043, 2.25, 11.316]], "W": [[2.378, 1.98, 9.433], [10.486, 1.891, 3.578], [3.998, 8.677, 8.078], [0.653, 11.779, 9.695], [9.248, 7.639, 7.551], [3.62, 6.485, 3.915], [1.967, 9.868, 10.957], [2.747, 9.177, 3.588], [1.379, 7.489, 10.174], [5.718, 4.781, 2.367], [8.267, 3.815, 3.101], [10.837, 11.682, 7.551], [10.408, 4.766, 7.394], [4.699, 10.691, 10.589], [11.645, 8.726, 3.423], [4.653, 8.767, 5.432], [4.715, 1.552, 11.063], [6.64, 9.214, 0.257], [3.043, 0.299, 3.242], [6.614, 8.655, 9.342], [8.599, 10.232, 7.95], [7.78, 0.73, 3.465], [8.194, 11.374, 0.707], [7.147, 11.301, 9.909], [9.359, 0.086, 5.498], [1.473, 0.878, 7.084], [6.727, 7.638, 6.879], [9.265, 8.934, 1.595], [10.565, 3.925, 1.431], [6.215, 4.856, 4.91], [2.441, 3.376, 11.641], [6.673, 2.25, 1.469], [7.624, 6.832, 2.118], [5.419, 0.076, 1.479], [4.361, 5.991, 6.444], [0.437, 11.192, 4.774], [5.383, 6.126, 8.89], [5.565, 1.293, 8.647], [3.87, 2.431, 1.92], [8.989, 8.329, 4.221], [0.505, 5.451, 0.211], [2.941, 10.723, 5.929], [5.237, 11.202, 4.364], [5.227, 4.083, 11.687], [1.005, 4.599, 9.432], [9.705, 3.769, 10.221], [2.26, 7.716, 1.212], [8.03, 4.336, 0.444], [9.753, 0.497, 10.09], [6.866, 0.804, 6.293], [1.55, 2.029, 4.69], [8.41, 2.904, 5.523], [7.806, 4.804, 7.38], [4.887, 7.466, 1.712], [10.22, 6.304, 2.663], [11.036, 6.798, 5.347], [3.67, 3.749, 4.475], [11.527, 8.191, 0.443], [10.094, 11.178, 2.8], [8.135, 6.275, 9.542], [1.117, 10.376, 1.89], [2.44, 0.425, 0.227], [4.145, 8.126, 10.78], [11.47, 2.415, 8.678], [8.62, 5.831, 5.118], [3.983, 3.924, 9.132], [6.335, 6.54, 11.474], [11.03, 2.254, 6.139]]}}, "run_times": ["tight r²SCAN relaxation in our DFT code, 5 runs (100 atoms): 33 to 172 s each on 16 vCPUs (AMD EPYC, Intel Xeon).", "r²SCAN relaxations in our DFT code at a strain of each sign, 17 runs (100 atoms): 62 to 158 s each on 16 vCPUs (AMD EPYC, Intel Xeon)."]}